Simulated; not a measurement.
{"fragment": "ring-C5", "formula": "C5", "abbreviations": {"ring-C5": "a ring of bare carbon atoms, C5"}, "face": "Ru(10-15)", "about": "Part of a survey of atoms and small clusters of C, B, Si and P, some with N or O, which a precursor or co-reactant might leave in the thermal atomic layer deposition of Ru on itself. The slab was cut from the crystal at rev-vdW-DF2's lattice (a = 2.711, c = 4.276 Å), and is 7.2 Å thick, with its lowest 50% of atoms held. It has narrow (0001) terraces, between steps of both close-packed sorts. In rev-vdW-DF2's tests of this slab with Cl, CO and an adatom, a finer k-mesh than the energies' moved an energy of adsorption by up to 0.01 eV (0.6%), a wider cell (where the site was the same) by 0.01 eV (0.6%), and more held layers by 0.13 eV (7.0%), where the percentages are of those energies' mean size.", "method": "Plane-wave PAW DFT. rev-vdW-DF2 made the structures and vibrations, from starts that learned potentials proposed, and r²SCAN+rVV10, optB88-vdW and RPBE are single points on those structures. optB88-vdW is close kin to rev-vdW-DF2, so their agreement shows little, and RPBE has no dispersion, so it binds large fragments too weakly. A star marks what is adsorbed. Each fragment is alone in its cell on a clean face, where a film that grows is crowded and rough. Energies are electronic, with no zero-point energy unless they say so. The slab is Ru80, with its lowest 40 atoms held, in a cell of 1.35 nm² by 22.5 Å, with a dipole correction. Its k-mesh is 2×2 shifted for structures and 3×3 for energies, which are extrapolated from a Gaussian smearing of 0.2 eV. Each energy had a search for lower electronic states. rev-vdW-DF2's also tested for a magnet, and the other methods have spin only where it found one. Free molecules and solids were relaxed in rev-vdW-DF2 too, in cells and meshes of their own, and each method has one cutoff for them and the slab. Atoms count as bonded within 1.22 times the sum of their covalent radii plus 0.1 Å, and hollows of different stacking aren't told apart. Wavenumbers are with the slab held still, so by the reduced mass the stretch of a bond to one of its atoms is too low, by up to about half where that atom is much the lighter.", "search": "The learned potential PET-MAD relaxed 112 starts, which were made by docking it at random sites. It then tried 96 changes to the lowest. Another learned potential relaxed 144 more starts. DFT relaxed 2 of the proposed structures.", "known_errors": ["Against 9 binding energies of H, O and small molecules on Ru, Rh and Ir, derived from measurements, the mean absolute error was 0.33 eV (29% of the mean size) in rev-vdW-DF2, 0.49 (43%) in r²SCAN+rVV10, 0.33 (29%) in optB88-vdW and 0.29 (25%) in RPBE. In rev-vdW-DF2, all of them were too strong. RPBE's error is mostly that of NH₃ and two alkanes, which it binds too weakly or not at all. In rev-vdW-DF2, 7 differences between them of over 0.2 eV (0.61 on average) were 25% off, and 100% had the right sign. So rev-vdW-DF2 missed our pass mark (0.2 eV and 25%, with differences under 50% off and 85% right in sign). Trends between faces are barely tested. No measured case had a halogen, a precursor or a large ligand, or was on Mo or a compound.", "No measured case had B, Si, P, a bare cluster or a C–C scission, and the error in an energy of formation grows with each atom.", "A random 75 early fragments were searched again, about three times as hard and from another seed. In rev-vdW-DF2 that found a state over 0.1 eV lower (3% of a mean formation energy) in 6 of them, by at most 0.8 eV. The larger ones among them had had about 50 to 65 starts on PET-MAD, where later ones have 112."], "first_starts_that_became_something_else_on_PET-MAD": {"CCCCC*": 29, "CC(C)CC*": 1, "[C]1[C]2[C]3[C][C]123*": 1}, "formation_energy_eV": {"reaction": "5 CH4(g) → ring-C5* + 10 H2(g)", "rev-vdW-DF2": 8.52, "r²SCAN+rVV10": 9.37, "optB88-vdW": 8.73, "RPBE": 10.18, "range": "1.66 eV, 18% of their mean size (0.85 eV without RPBE)", "signs": "agree"}, "formation_energy_per_atom_eV": {"rev-vdW-DF2": 1.7, "r²SCAN+rVV10": 1.87, "optB88-vdW": 1.75, "RPBE": 2.04}, "in_rev-vdW-DF2": {"bonded": "C to 2 Ru (×4); C to 1 Ru", "bonds_to_the_slab_Å": {"C1–Ru(s)": [2.08, 2.14], "C2–Ru(s)": [2.08, 2.14], "C3–Ru(s)": [2.16, 2.3], "C4–Ru(s)": [1.9], "C5–Ru(s)": [2.16, 2.3]}, "own_bonds_Å": {"C1–C2": 1.5, "C2–C3": 1.49, "C3–C4": 1.47, "C1–C5": 1.49, "C4–C5": 1.47}, "bader_charge_e": -1.38, "bader_charges_e": {"C1": -0.31, "C2": -0.3, "C3": -0.26, "C4": -0.25, "C5": -0.26}, "work_function_eV": {"clean": 4.87, "with_it": 5.11}, "d_band_centre_of_the_bonded_atoms_when_clean_eV": -1.43, "largest_move_of_a_slab_atom_Å": 0.2, "wavenumbers_cm-1": "207 282 297 368 375 466 582 602 739 753 881 890 929 948 965", "poses_and_their_eV_above_it_on_the_structures_mesh": [["C to 2 Ru (×4); C to 1 Ru", 0.0], ["C to 2 Ru (×2); C to 3 Ru (×2); C to 1 Ru", 0.02]], "structure_Å": "C1 0.00 0.00 0.41; C2 0.16 -1.49 0.42; C3 1.53 -1.81 0.87; C4 2.01 -0.54 1.42; C5 1.28 0.61 0.87; Ru(s) 0.65 -0.69 -1.51; Ru(s) -1.73 0.43 -0.66; Ru(s) -1.43 -2.29 -0.65; Ru(s) 3.05 -0.43 -0.16; Ru(s) 3.02 -3.10 -0.03; Ru(s) 2.45 2.17 -0.03"}, "run_times": ["a search for a fragment's poses with the learned potential PET-MAD (85 atoms): 506 s on 16 vCPUs (Intel Xeon).", "relaxations with a learned potential, and not DFT (85 atoms): 14 s on one shared H100.", "rev-vdW-DF2 relaxation of a slab, 3 runs (80 to 85 atoms): 45 to 215 s each on 16 vCPUs (AMD EPYC, Intel Xeon).", "rev-vdW-DF2 single point on a slab, with a search for lower electronic states, 4 runs (80 to 85 atoms): 29 to 825 s each on 16 vCPUs (AMD EPYC, Intel Xeon).", "r²SCAN+rVV10 single point on a slab, with a search for lower electronic states, 2 runs (80 to 85 atoms): 156 to 242 s each on 16 vCPUs (AMD EPYC).", "optB88-vdW single point on a slab, with a search for lower electronic states, 2 runs (80 to 85 atoms): 54 to 57 s each on 16 vCPUs (AMD EPYC).", "RPBE single point on a slab, with a search for lower electronic states, 2 runs (80 to 85 atoms): 37 to 52 s each on 16 vCPUs (AMD EPYC).", "rev-vdW-DF2 force constants of an adsorbate by finite differences in the DFT code (85 atoms): 2,078 s on 16 vCPUs (Intel Xeon)."]}